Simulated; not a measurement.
{"formula": "Cd2TeSe", "space_group": "I-42d", "property": "second-order optical susceptibility", "method": {"name": "r²SCAN perturbation theory to third order, for the electrons at low frequency with the ions held, on the structure from r²SCAN+rVV10", "program": "The DFT code, with our own scripts for the figures over directions", "known_error": "In our tests on CdTe, ZnGeP₂, GaAs and ZnO, whose gaps in r²SCAN are under 1.5 eV, the largest entries were 1.2, 1.2, 1.35 and 3.2 times those measured with infrared light (ZnO's by Zu et al., arXiv:2304.14532), and a smaller entry was far rougher."}, "notes": ["The response has local fields but no excitons, and keeps r²SCAN's own gap, which is about 1.1 eV on its k-mesh, though a mesh can miss the band edges.", "d is half of χ⁽²⁾, in Voigt's notation with x, y and z along a, b and c. Symmetry, and Kleinman's at low frequency, gives the entries that aren't listed, and all change sign in the inverted crystal.", "A powder's d is Kurtz and Perry's root mean square over orientations, which ignores phase matching. The largest d is a size, without its sign.", "A direction in square brackets is a lattice vector's.", "The values leave out spin–orbit coupling.", "The remaining notes are on the crystal's structure and ground state.", "Without spin–orbit coupling, a narrow gap in r²SCAN+rVV10 of a compound of Sb, Te, Hg or Tl can be too wide as well as too narrow.", "With spin–orbit coupling a gap in r²SCAN+rVV10 is usually too narrow, so it needn't be nearer the real one than the gap without."], "structure": {"cell": {"a": 6.308, "c": 12.609}, "sites": [["Cd", "8d", 0.2721, 0.25, 0.125], ["Te", "4a", 0, 0, 0], ["Se", "4b", 0, 0, 0.5]], "relaxed_in": "r²SCAN+rVV10", "starting_structure": "a calculated one from the Alexandria database"}, "values": {"powder_d_pm_per_V": 43.0, "largest_d_with_pump_and_harmonic_polarised_alike_pm_per_V": 58.8, "light_polarised_for_that_d": "along [221]", "d_pm_per_V": {"d14": -50.9}, "refractive_indices_for_light_polarised": {"across c": 2.657, "along c": 2.665}, "miller_ratio_pm_per_V": 0.192}, "ground_state": {"method": "r²SCAN+rVV10", "program": "dft", "energy_above_hull_meV_per_atom": 7, "magnetic_order": "none"}, "notes_on_the_results": {"notes": ["Miller's ratio is the powder's d over the cube of the mean linear susceptibility. The run bounds its own numerical error at 0.05 pm/V in an entry of d."]}, "run_times": {"this_property": ["r²SCAN DFPT Raman tensors and χ⁽²⁾ with their ground state (8 atoms, 4×4×4 k-mesh, 9×9×9 k-mesh for the density and further k-points of its own for the field's response): 14 min on 16 vCPUs (Intel Xeon)."]}}